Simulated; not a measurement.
{"formula": "AuAlGa", "space_group": "Fm-3m", "property": "random alloy", "of": {"alloy": "Au(Al1-xGax)2", "x": 0.5}, "method": {"name": "r²SCAN on a special quasirandom cell of 63 atoms, at 0 K and without the entropy of mixing", "program": "The DFT code, and icet 4.0 for the arrangement", "known_error": "We have no test on such alloys, and in our tests on eight alloys of two metals, the mixing energy missed the measured or fitted one by 17 meV per atom on average, and by 48 in Cu–Au."}, "notes": ["Neither end member was found to have moments, and the cell was calculated without spin.", "The distances are means over each shared site's 4 nearest atoms.", "The formation energy is relative to fcc Au, fcc Al and α-Ga."], "structure": {"cell": {"a": 6.037}, "sites": [["Au", "4a", 0, 0, 0], [{"Al": 0.5, "Ga": 0.5}, "8c", 0.25, 0.25, 0.25]], "relaxed_in": "r²SCAN", "starting_structure": "one between the relaxed AuAl2 and AuGa2, both begun in the structure of AuAl2, which is a measured one from the Crystallography Open Database"}, "values": {"mixing_energy_meV_per_atom": 5.8, "interaction_parameter_eV_per_shared_site": 0.035, "formation_energy_eV_per_atom": -0.348, "density_g_per_cm3": 8.87, "volume_Å3_per_atom": 18.33, "volume_above_vegards_law_percent": -0.9, "mean_nearest_neighbour_distances_Å": {"Au–Al": 2.6, "Au–Ga": 2.63}}, "ground_state": {"method": "r²SCAN", "program": "dft", "energy_above_hull_meV_per_atom": 6}, "notes_on_the_results": {"notes": ["The mixing energy takes the end members on the cell's own k-points, and would be 5.9 meV per atom with them on their usual meshes. In our tests on small cells of metals, the k-points left errors of up to 4 meV per atom in the mixing energy.", "The structure is the supercell's average, in AuAl2's symmetry, and the atoms lie up to 0.06 Å from its sites. A learned potential took the relaxation's first steps, and DFT finished it.", "The crystal lies 7 meV per atom above another structure of this formula, one from OQMD in space group P4/nmm. That structure has a formation energy of −0.355 eV per atom and 18.4 Å³ per atom, and is listed with 6 atoms in its primitive cell. On its own mesh of k-points, that structure's gap is zero in r²SCAN."]}, "run_times": {"this_property": ["r²SCAN single point, 4 runs (3 atoms): from 3 s (8×8×8 k-mesh, light settings) to 5 s (6×6×6 k-mesh, spin-polarised) on 4 vCPUs (AMD EPYC), summing to 15 s.", "r²SCAN relaxation, 2 runs (3 atoms): 6 s (9×9×9 k-mesh, 5 steps) and 7 s (16×16×16 k-mesh, 4 steps) on 4 vCPUs (AMD EPYC).", "r²SCAN single point with band energies (3 atoms, 9×9×9 k-mesh, bands at 145 k-points): 4 s on 4 vCPUs (AMD EPYC).", "r²SCAN single point with density of states (3 atoms, 14×14×14 k-mesh): 5 s on 4 vCPUs (AMD EPYC).", "r²SCAN+SOC single point with density of states (3 atoms, 14×14×14 k-mesh): 4 s on 16 vCPUs (AMD EPYC).", "The learned potential PET-MAD, first guess at the structure, which DFT may not use (3 atoms): 16 s on 4 vCPUs (AMD EPYC).", "r²SCAN single point, 5 runs (3 atoms): from 5 s (8×8×8 k-mesh, light settings) to 39 s (2,100 k-points) on 4 vCPUs (Intel Xeon), summing to 62 s.", "r²SCAN single point, 2 runs: 15 s (3 atoms, 2,100 k-points) and 6.9 min (63 atoms, 100 k-points) on 16 vCPUs (Intel Xeon).", "r²SCAN relaxation, 2 runs (3 atoms, 5 steps): 8 s (9×9×9 k-mesh) and 18 s (16×16×16 k-mesh) on 4 vCPUs (Intel Xeon).", "r²SCAN relaxation (63 atoms, 48 k-points, 4 steps): 3.9 min on 16 vCPUs (Intel Xeon).", "r²SCAN single point with band energies (3 atoms, 9×9×9 k-mesh, bands at 132 k-points): 5 s on 4 vCPUs (Intel Xeon).", "The learned potential PET-MAD, relaxations of the shaken end members, with the choice of their supercell (63 atoms): 31 s on 4 vCPUs (AMD EPYC).", "icet and the learned potential PET-MAD, search for a special quasirandom structure, and its relaxation to start DFT from (63 atoms): 34 s on 4 vCPUs (AMD EPYC).", "Together these used 3.2 vCPU-hours.", "Of these, the runs added for a random alloy's supercell (methods run: r²SCAN, a learned potential) used 3.2 vCPU-hours.", "A calculation may also rest on runs that weren't added for it.", "Its runs, timed or not, include those on its pure end members."]}}